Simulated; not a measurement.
{"formula": "NiGeO3", "space_group": "R-3", "property": "dielectric response", "method": {"name": "r²SCAN+U (U = 2.4 eV on Ni) finite displacements for the vibrations and the Born charges, by forces and Berry phases, and HSE06 perturbation theory for the electronic permittivity, at 0 K, in its magnetic order", "program": "dft", "known_error": "In our tests of this method on magnetic insulators in which HSE06 gave a value, most of them with a U, the electronic permittivity was typically 5% from the measured one (12 crystals, whose mean errors reached 10%), and the static one typically 7% (15, many measured at room temperature, whose mean errors reached 21%)."}, "notes": ["The indices and the reflectance, at normal incidence, hold well below the gap and above the vibrations, and the polarisability is by Clausius and Mossotti's relation. A single permittivity is a mean over directions, and the single index and the reflectance follow from the mean electronic permittivity. The principal indices are listed lowest first, and the birefringence is their spread.", "Tensors have x along a and y in the plane of a and b, and a Born tensor is that of the atom at its site's listed position, with a row for each direction of the field.", "The listed frequencies are harmonic, at Γ and transverse, with each degenerate set given once. Stability away from Γ wasn't calculated.", "The remaining notes are on the crystal's structure and ground state.", "In our tests on oxides of divalent Mn or Ni, the gap in r²SCAN with a U was mostly too narrow, by up to 1.8 eV.", "r²SCAN+U can choose the wrong magnetic order, or give one to a crystal that really has none."], "caution": "Some of these results are doubtful; see the notes after them.", "values": {"static_permittivity": 10.5, "electronic_permittivity": 4.06, "ionic_permittivity": 6.4, "refractive_index": 2.02, "principal_refractive_indices": [2.015, 2.015, 2.018], "birefringence": 0.003, "reflectance_below_the_gap": 0.113, "electronic_polarisability_Å3_per_formula_unit": 5.81, "static_permittivity_tensor": [[9.86, 0, 0], [0, 9.86, 0], [0, 0, 11.7]], "electronic_permittivity_tensor": [[4.06, 0, 0], [0, 4.06, 0], [0, 0, 4.07]], "born_charges_e": [{"site": "Ni", "mean": 2.17, "tensor": [[2.06, 0.06, 0], [-0.06, 2.06, 0], [0, 0, 2.4]]}, {"site": "Ge", "mean": 4.02, "tensor": [[4.14, -0.1, 0], [0.1, 4.14, 0], [0, 0, 3.77]]}, {"site": "O", "mean": -2.06, "tensor": [[-2.15, -0.21, 0.35], [-0.24, -1.98, -0.24], [0.47, -0.26, -2.06]]}], "infrared_active_frequencies_cm-1": [231, 279, 380, 413, 499, 517, 585, 663], "permittivity_that_each_adds": [0.03, 1.4, 1.94, 0.27, 1.69, 0.82, 0.21, 0.03], "other_optical_frequencies_cm-1": [180, 238, 239, 327, 350, 446, 473, 603, 694, 707], "highest_polar_longitudinal_frequency_cm-1": 728}, "structure": {"cell": {"a": 4.929, "c": 13.738}, "sites": [["Ni", "6c", 0, 0, 0.1448], ["Ge", "6c", 0, 0, 0.3469], ["O", "18f", 0.0185, 0.3736, 0.9231]], "relaxed_in": "r²SCAN+U (U = 2.4 eV on Ni)", "starting_structure": "a calculated one from the Alexandria database"}, "ground_state": {"method": "r²SCAN+U", "program": "dft", "energy_above_hull_meV_per_atom": 25, "magnetic_order": "antiferromagnetic"}, "notes_on_the_results": {"notes": ["Perturbation theory here doesn't take r²SCAN with spin, so the electronic permittivity is HSE06's, on the same structure. The field's k-mesh was a little too coarse. So HSE06's response is corrected by half of the change that PBEsol+U shows from that mesh to a converged one, since HSE06's electronic permittivity changed by about that share in our tests. Uncorrected, the mean electronic permittivity is 4.03.", "Of the 6.40 that the ions add to the mean permittivity, 1.94 comes from the vibration at 380 cm⁻¹ (kinetic energy 87% O), 1.69 from that at 499 cm⁻¹ (87% O) and 1.40 from that at 279 cm⁻¹ (59% Ni and 35% O). The polar vibrations' mean frequency, weighted by what each adds and taken over inverse squares, is 382 cm⁻¹.", "The lowest optical vibration's kinetic energy is 52% Ni and 47% Ge, and the highest one's 99% O.", "The structure's symmetry forbids piezoelectricity.", "For comparison, the crystal was relaxed again and calculated wholly in PBEsol, with a U of 6.2 eV on Ni. Its volume there is 0.6% larger. That gives a mean electronic permittivity of 4.59 and a static one of 11.2, with the lowest vibration at 174 cm⁻¹. That relaxation, and any run in PBEsol with phonons or Berry phases, count in this record's times, but not in its values."]}, "run_times": {"this_property": ["r²SCAN+U finite-difference Γ-point phonons with their ground state (20 atoms, 50 k-points, spin-polarised): 8.5 min on 16 vCPUs (AMD EPYC).", "r²SCAN+U single point with Berry-phase polarisation, 11 runs (20 atoms, 5×5×5 k-mesh, spin-polarised): 37 s to 2.2 min each on 16 vCPUs (AMD EPYC), summing to 20 min.", "HSE06 single point (20 atoms, 16 k-points, spin-polarised): 18 s on 16 vCPUs (AMD EPYC).", "HSE06 DFPT permittivity and Born charges with their ground state (20 atoms, 16 k-points, spin-polarised): 18 min on 16 vCPUs (AMD EPYC).", "PBEsol+U single point (20 atoms, 50 k-points, spin-polarised): 10 s on 4 vCPUs (Intel Xeon).", "PBEsol+U single point, 2 runs (20 atoms, 242 k-points, spin-polarised): 9 to 10 s each on 16 vCPUs.", "PBEsol+U single point with band energies, 2 runs (20 atoms, 242 k-points, spin-polarised): 8 s (bands at 18 k-points) and 15 s (bands at 69 k-points) on 16 vCPUs (AMD EPYC).", "PBEsol+U single point with band energies, 2 runs (20 atoms, 242 k-points, spin-polarised): 17 s (bands at 18 k-points) and 20 s (bands at 69 k-points) on 4 vCPUs.", "PBEsol+U DFPT permittivity and Born charges with their ground state (20 atoms, 16 k-points, spin-polarised): 66 s on 16 vCPUs (AMD EPYC).", "PBEsol+U DFPT permittivity and Born charges with their ground state (20 atoms, 50 k-points, 320-point k-mesh for the field's response in a reduced basis, spin-polarised): 3.8 min on 32 vCPUs (AMD EPYC).", "PBEsol+U relaxation (20 atoms, 50 k-points, spin-polarised, 6 steps): 16 s on 4 vCPUs (Intel Xeon 6975P-C).", "PBEsol+U DFPT Γ-point phonons, permittivity and Born charges with their ground state (20 atoms, 50 k-points, 72-point k-mesh for the field's response in a reduced basis, spin-polarised): 9.9 min on 16 vCPUs (AMD EPYC).", "Together these used 18 vCPU-hours."]}}